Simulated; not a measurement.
{"formula": "Ta5VC6", "space_group": "C2/m", "property": "plasma frequency and Fermi velocity", "method": {"name": "r²SCAN", "program": "The DFT code and BoltzTraP2 26.3.1", "known_error": "In our tests on 28 metals, its plasma frequencies missed the measured ones by 13% in the median and were mostly too high, most of all in the magnets Fe and FeSn, at 1.7 and 2.6 times the measured."}, "notes": ["BoltzTraP2 interpolated the bands from 9046 irreducible k-points. The sums over the Fermi surface are at 300 K, without spin–orbit coupling, averaged over magnetic domains. The plasma frequency is Drude's, unscreened. All electrons are taken to have one mean free path λ, which isn't calculated. Correlations that make electrons heavier are left out.", "These are the figures of the magnetic order that is given, and can change much with that order.", "The remaining notes are on the crystal's structure and ground state.", "r²SCAN can give a metal moments that are too large, or that the real one lacks, and can choose the wrong order."], "structure": {"cell": {"a": 5.424, "b": 9.405, "c": 5.418, "beta": 109.38}, "sites": [["Ta", "2a", 0, 0, 0], ["Ta", "4g", 0, 0.337, 0], ["Ta", "4h", 0, 0.1658, 0.5], ["V", "2d", 0, 0.5, 0.5], ["C", "4i", 0.2518, 0, 0.7478], ["C", "8j", 0.2488, 0.3339, 0.7489]], "relaxed_in": "r²SCAN", "starting_structure": "a calculated one from the Alexandria database"}, "values": {"plasma_frequency_eV": 3.89, "rms_fermi_velocity_1e5_m_per_s": 4.63, "resistivity_times_mean_free_path_1e-16_ohm_m2": 16.2, "lowest_plasma_frequency_eV": 3.38, "highest_plasma_frequency_eV": 4.34, "resistivity_times_mean_free_path_along_best_axis_1e-16_ohm_m2": 13.5, "resistivity_times_mean_free_path_along_worst_axis_1e-16_ohm_m2": 20.3}, "ground_state": {"method": "r²SCAN", "program": "dft", "energy_above_hull_meV_per_atom": 19, "magnetic_order": "antiferromagnetic"}, "notes_on_the_results": {"notes": ["The plasma frequency is 4.34 eV at 34° from a, 3.88 at 34° from the normal to the ab plane and 3.38 along b, with a root mean square of 3.89.", "The resistivity times λ is 13.5 × 10⁻¹⁶ Ω m² at 32° from a, 16.1 at 32° from the normal to the ab plane and 20.3 along b, with a harmonic mean of 16.2."]}, "run_times": {"this_property": ["r²SCAN single point with band energies, 33 runs (24 atoms, 400 k-points, spin-polarised): from 49 s (bands at 158 k-points) to 1.9 min (bands at 503 k-points) on 16 vCPUs (AMD EPYC), summing to 50 min.", "BoltzTraP2, band interpolation and Boltzmann transport, 4 runs (24 atoms, 18 bands): from 5 s (158 irreducible k-points) to 52 s (3,122 irreducible k-points) on 4 vCPUs (Intel Xeon), summing to 74 s.", "BoltzTraP2, band interpolation and Boltzmann transport (24 atoms, 18 bands, 9,046 irreducible k-points): 4.7 min on 32 vCPUs (Intel Xeon).", "Together these used 16 vCPU-hours."]}}